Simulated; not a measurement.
{"formula": "TaRu", "space_group": "Cmmm", "property": "plasma frequency and Fermi velocity", "method": {"name": "r²SCAN", "program": "The DFT code and BoltzTraP2 26.3.1", "known_error": "In our tests on 28 metals, its plasma frequencies missed the measured ones by 13% in the median and were mostly too high, most of all in the magnets Fe and FeSn, at 1.7 and 2.6 times the measured."}, "notes": ["BoltzTraP2 interpolated the bands from 510 irreducible k-points. The sums over the Fermi surface are at 300 K, without spin–orbit coupling. The plasma frequency is Drude's, unscreened. All electrons are taken to have one mean free path λ, which isn't calculated. Correlations that make electrons heavier are left out.", "The remaining notes are on the crystal's structure and ground state.", "A real form can lie above another if it is made at high pressure or temperature. DFT can also misrank two forms, as r²SCAN puts rutile above anatase, and hcp Co above bcc."], "caution": "The crystal's structure or ground state is in some doubt; see the notes after the results.", "structure": {"cell": {"a": 6.122, "b": 6.783, "c": 3.03}, "sites": [["Ta", "4g", 0.2362, 0, 0], ["Ru", "4j", 0, 0.2715, 0.5]], "relaxed_in": "r²SCAN", "starting_structure": "a calculated one from the Alexandria database"}, "values": {"plasma_frequency_eV": 5.9, "rms_fermi_velocity_1e5_m_per_s": 5.06, "resistivity_times_mean_free_path_1e-16_ohm_m2": 7.61, "lowest_plasma_frequency_eV": 5.82, "highest_plasma_frequency_eV": 6.01, "resistivity_times_mean_free_path_along_best_axis_1e-16_ohm_m2": 6.84, "resistivity_times_mean_free_path_along_worst_axis_1e-16_ohm_m2": 8.1}, "ground_state": {"method": "r²SCAN", "program": "dft", "energy_above_hull_meV_per_atom": 52, "magnetic_order": "none"}, "notes_on_the_results": {"notes": ["The plasma frequency is 6.01 eV along c, 5.88 along b and 5.82 along a, with a root mean square of 5.90. On their own k-mesh, these sums have 0.82 states per eV and atom at the Fermi level.", "The resistivity times λ is 6.84 × 10⁻¹⁶ Ω m² along b, 8.03 along c and 8.10 along a, with a harmonic mean of 7.61.", "The remaining notes are on the crystal's structure and ground state.", "The crystal lies 52 meV per atom above another structure of this formula, one from our own calculations in space group P2/m."]}, "run_times": {"this_property": ["r²SCAN single point with band energies, 3 runs (4 atoms, 686 k-points): from 8 s (bands at 186 k-points) to 13 s (bands at 320 k-points) on 4 vCPUs (Intel Xeon), summing to 32 s.", "BoltzTraP2, band interpolation and Boltzmann transport, 2 runs (4 atoms, 6 bands): 5 s (186 irreducible k-points) and 6 s (510 irreducible k-points) on 4 vCPUs (AMD EPYC).", "Together these used 2.9 vCPU-minutes."]}}